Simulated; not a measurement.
{"formula": "Ba2CaBi2", "space_group": "Cmc2_1", "property": "point defect", "of": {"defect": "Ca vacancy"}, "method": {"name": "HSE06 supercell at one k-point, with the atoms held where r²SCAN+rVV10 left them after a search in PBEsol, and corrected for its size", "program": "VASP 6.6.1, with our DFT code for the band gap and the permittivities, and pydefect 0.10.1 for the correction", "known_error": "This sort of defect wasn't checked systematically, but donors' levels deeper than 0.1 eV were 0.3 eV from measured ones on average, and anion vacancies' 0.5 eV; it binds localised holes less deeply than our study in r²SCAN, by up to 2 eV in the widest gaps."}, "notes": ["Charges from +4 to −2 were calculated, in a supercell of 50 atoms whose images lie 13.2 Å apart. There, at one mean-value k-point, away from Γ, VASP relaxed 39 defect structures with PBEsol, and then, with r²SCAN+rVV10, the best at each charge that the defect held. A relaxation stops, often at its first step in the second functional, once it is predicted to gain under 4 meV more in the first or 8 meV in the second, and that gain is counted. One that runs out of steps may have up to 50 meV left. The size correction (after Kumagai and Oba) uses a static permittivity of 14.4 to 15.3 by axis.", "At a charge of 0 or above, the vacancy's holes can bond the anions around it in many ways. So further starting structures brought those anions together, or moved one towards the empty site. The most promising new structures, if any, were also relaxed in r²SCAN+rVV10, and count where it finds them clearly lower. A still lower one isn't ruled out.", "The remaining notes are on the crystal's structure and ground state.", "Without spin–orbit coupling, the gap in r²SCAN+rVV10 of a compound of Pb, Bi or Po can be far wider than the real one, as it is in PbTe and Bi₂Te₃.", "With spin–orbit coupling a gap in r²SCAN+rVV10 is usually too narrow, so it needn't be nearer the real one than the gap without."], "caution": "Some of these results are doubtful; see the notes after them.", "structure": {"cell": {"a": 5.169, "b": 19.292, "c": 8.694}, "sites": [["Ba", "4a", 0, 0.0361, 0], ["Ba", "4a", 0, 0.2018, 0.3338], ["Ca", "4a", 0, 0.404, 0.1521], ["Bi", "4a", 0, 0.1762, 0.7428], ["Bi", "4a", 0, 0.438, 0.7903]], "relaxed_in": "r²SCAN+rVV10", "starting_structure": "a calculated one from the Alexandria database"}, "values": {"host_band_gap_eV": 1.36, "stable_charges": null, "transition_levels": [{"charges": "-1/-2", "above_valence_band_eV": null, "below_conduction_band_eV": null}]}, "ground_state": {"method": "r²SCAN+rVV10", "program": "our DFT code", "energy_above_hull_meV_per_atom": 1, "magnetic_order": "none"}, "notes_on_the_results": {"notes": ["VASP then ran HSE06 on four of the defect's structures and on the perfect cell, with the atoms held. Those are the states that were stable in r²SCAN or might become so, and the hybrid hasn't tested any other charge. The valence-band top is the perfect cell's highest level, moved by r²SCAN's step from its k-point to the true top, and the gap of 1.4 eV is HSE06's by our DFT code. These values leave out spin–orbit coupling, which narrows the ground state's gap by 0.37 eV.", "A carrier is widely spread in the hybrid. In so small a cell its exchange with itself and the size correction then make its level too deep, so that isn't settled. In our tests such acceptors came out 0.15 to 0.35 eV deeper than measured.", "A charge of +2 isn't counted, since its last carriers are probably the band's own, which only so small a cell holds near the defect.", "As the Fermi level rises through the gap, the defect's charge seems to go from +2 to −1, then −2. (+2/−1) isn't settled: at a charge of 0, a further hole may well be held like the one before it, but this method can't show by how much. The charge of +2 may not be stable at all, since the state at a charge of 0 may lie lower. (−1/−2) isn't settled, and came out 0.41 eV above the valence-band top and 0.95 eV below the conduction-band bottom.", "Counting from the valence-band top, the study from r²SCAN+rVV10's energies, in the same gap, has (+2/−1) unsettled at 0.25 eV; (−1/−2) at 0.51 eV. That study's energy at a charge of −1 isn't plain r²SCAN's, whose self-interaction tends to spread a carrier. The trapped hole's energy is taken from its orbital, as calculated in the same structure without that carrier. Not all of that study's levels are settled.", "At a charge of −2, its 4 nearest Bi (at first 3.11 to 3.28 Å away) move by up to 0.2 Å outwards. At a charge of −1, with one unpaired electron and 45% of the atoms' spin on one Bi, its 4 nearest Bi (at first 3.11 to 3.28 Å away) move by up to 0.2 Å outwards and 0.1 Å inwards. At a charge of +2, one Bi atom nearby moves 3.1 Å, into the empty site, and then has 3 Bi at 3.22 to 3.26 Å and 2 Ba at 3.60 to 3.79 Å.", "At a charge of −1 a carrier has a wide orbital, which in so small a cell gains up to 0.06 eV too much by exchange with itself, so it may be bound that much less. With self-interaction taken out, the study in r²SCAN traps a hole 0.51 eV from the valence-band top, at a charge of −1. Methods can differ by half an eV or more on such a carrier, even on one structure.", "These further numbers aren't settled. By HSE06's own states, at +2, −1 and −2, (+2/−1) lies 0.35 eV above the valence-band top. The energy of so spread a hole depends on the cell. At its one k-point, the perfect crystal's highest filled level lies 0.11 eV below the valence-band top, and the hole gains up to 0.06 eV by exchange with itself.", "At a charge of +2 it has in effect become Bi on Ca's site beside a vacancy of Bi. No barrier to that change was calculated, so a plain vacancy may persist, with other levels. Only the nearest neighbours are listed, so longer bonds may be left out."]}, "run_times": {"this_property": ["Our DFT code, r²SCAN single point, 2 runs (10 atoms): 14 s (24 k-points) and 33 s (120 k-points) on 4 vCPUs (AMD EPYC).", "Our DFT code, r²SCAN single point with band energies, 2 runs (10 atoms, 24 k-points): 16 s (bands at 8 k-points) and 36 s (bands at 49 k-points) on 4 vCPUs (AMD EPYC).", "Our DFT code, HSE06 single point with band energies (10 atoms, 48 k-points, bands at 1 k-point): 1.8 min on 32 vCPUs (AMD EPYC).", "Our DFT code, r²SCAN single point with band energies (10 atoms, 48 k-points, bands at 4 k-points): 19 s on 4 vCPUs (AMD EPYC).", "Our DFT code, r²SCAN DFPT Γ-point phonons, permittivity and Born charges with their ground state (10 atoms, 48 k-points, 324-point k-mesh for the density and further k-points of its own for the field's response): 2.6 min on 16 vCPUs (AMD EPYC).", "pydefect, finite-size charge corrections, 52 runs: 2 to 4 s each on 4 vCPUs, summing to 2.4 min.", "Its runs, timed or not, include those on the perfect crystal, and the semilocal search for the defect's structures."]}}